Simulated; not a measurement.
{"material": "amorphous B₀.₆Y₀.₄O₁.₅ on 4H-SiC", "family": "amorphous insulators on GaN and silicon carbide", "design": {"channel": "4H-SiC", "host": "B", "guest": "Y", "share": 0.4, "nitrogen": 0}, "what": "one periodic stack of amorphous B₀.₆Y₀.₄O₁.₅ and 4H-SiC(0001), with two interfaces", "formula": "Y17B25C120H24O75Si120", "method": "Quenched from the melt with the learned potential PET-MAD, and partly relaxed in r²SCAN with the channel's inner planes held. The barriers use this stack's line-up, HSE06 edges for the channel, and dielectric-dependent PBE0 edges for the vibrating glass. The channel is two mirrored halves, whose backs are capped with hydrogen and face each other across a gap.", "check_against_measurements": {"summary": "Barriers for holes were compared with 18 photoemission values from three groups, mostly of simple oxides on GaN. A change of insulator within one group's values was 0.63 eV off, against 1.03 eV for predicting no change, but among the metal oxides alone it was hardly better than predicting no change. Barriers for electrons failed the same check (1.6 eV off, no better than no change), and oxynitrides, the interface's own dipole and the other properties are unchecked.", "properties": {"barrier for holes": {"bar": "missed, with an error in a change of 0.63 eV, where 0.5 was allowed and predicting no change gives 1.03", "least_change_taken_as_resolved": "0.65 eV"}}, "failed": {"barrier for electrons": "an error in a change of 1.63 eV, against a bar of 0.50 and 1.60 for predicting no change"}}, "known_limit": "Against 12 measured cases on GaN and SiC, ten of this method's conduction edges were within about 0.8 eV, as often high as low. MgO's was about 3 eV too low, and that of an oxide of Al and Ti 1.5 eV too high. So a change in the barrier for electrons between insulators was no better than predicting none.", "caveats": ["By our own rule, a cell is partly crystallised if its cations' strongest Bragg peak is over half a perfect crystal's. Glassy ones have 0.15 to 0.4 of it, and some lie between.", "The hybrid's gaps of these glasses can miss those of real films by about 2 eV either way. Silica's is 9.9 eV against a measured 8.9 (Afanas'ev and Stesmans, 2000), and MgO's barriers on GaN are 2.3 eV for holes and 0.1 for electrons, against a measured 1.2 and 2.8 (Supardan and colleagues, 2019)."], "quench_ps": 13.8, "partly_crystallised": false, "strongest_bragg_peak_of_the_cations": 0.171, "barriers_ev": {"electrons": 1.495, "holes": 3.117}, "r2scan_gap_at_one_k_point_ev": 2.955, "largest_force_left_ev_angstrom": 0.629, "structure_from_learned_potential": {"lattice_angstrom": [[9.228, 5.328, 0.0], [-9.228, 5.328, 0.0], [0.0, 0.0, 44.728]], "sites_fractional": [["Si", 0.9979, 0.4977, 0.6121], ["Si", 0.1635, 0.8324, 0.6145], ["Si", 0.002, 0.0032, 0.6124], ["Si", 0.1603, 0.3362, 0.6111], ["Si", 0.3332, 0.6704, 0.6122], ["Si", 0.3274, 0.1666, 0.6097], ["Si", 0.4976, 0.5001, 0.6143], ["Si", 0.6649, 0.8334, 0.6133], ["Si", 0.5038, 0.0046, 0.6123], ["Si", 0.6616, 0.3333, 0.6135], ["Si", 0.8298, 0.6699, 0.6153], ["Si", 0.8252, 0.1653, 0.6122], ["C", 0.1644, 0.6669, 0.5989], ["C", 0.3319, 0.9994, 0.5995], ["C", 0.1631, 0.1702, 0.5974], ["C", 0.3318, 0.5015, 0.5991], ["C", 0.4995, 0.8358, 0.5985], ["C", 0.496, 0.3339, 0.5986], ["C", 0.6636, 0.6655, 0.5992], ["C", 0.8333, 0.0011, 0.5995], ["C", 0.6645, 0.1699, 0.5973], ["C", 0.8316, 0.5021, 0.6006], ["C", 0.998, 0.8342, 0.5994], ["C", 0.9932, 0.3309, 0.5977], ["Si", 0.1662, 0.6669, 0.5566], ["Si", 0.3332, 0.9993, 0.5567], ["Si", 0.1657, 0.1673, 0.5557], ["Si", 0.3337, 0.5006, 0.5566], ["Si", 0.5, 0.8337, 0.5565], ["Si", 0.4997, 0.3339, 0.5564], ["Si", 0.6662, 0.6662, 0.557], ["Si", 0.8334, 1.0, 0.5568], ["Si", 0.6664, 0.1675, 0.556], ["Si", 0.833, 0.5006, 0.5573], ["Si", 0.9991, 0.8329, 0.557], ["Si", 0.9983, 0.3326, 0.5559], ["C", 0.1667, 0.5, 0.5424], ["C", 0.3333, 0.8333, 0.5424], ["C", 0.1667, 1.0, 0.5424], ["C", 0.3333, 0.3333, 0.5424], ["C", 0.5, 0.6667, 0.5424], ["C", 0.5, 0.1667, 0.5424], ["C", 0.6667, 0.5, 0.5424], ["C", 0.8333, 0.8333, 0.5424], ["C", 0.6667, 1.0, 0.5424], ["C", 0.8333, 0.3333, 0.5424], ["C", 0.0, 0.6667, 0.5424], ["C", 0.0, 0.1667, 0.5424], ["Si", 0.1667, 0.5, 0.5001], ["Si", 0.3333, 0.8333, 0.5001], ["Si", 0.1667, 1.0, 0.5001], ["Si", 0.3333, 0.3333, 0.5001], ["Si", 0.5, 0.6667, 0.5001], ["Si", 0.5, 0.1667, 0.5001], ["Si", 0.6667, 0.5, 0.5001], ["Si", 0.8333, 0.8333, 0.5001], ["Si", 0.6667, 1.0, 0.5001], ["Si", 0.8333, 0.3333, 0.5001], ["Si", 0.0, 0.6667, 0.5001], ["Si", 0.0, 0.1667, 0.5001], ["C", 0.1667, 0.6667, 0.486], ["C", 0.3333, 0.0, 0.486], ["C", 0.1667, 0.1667, 0.486], ["C", 0.3333, 0.5, 0.486], ["C", 0.5, 0.8333, 0.486], ["C", 0.5, 0.3333, 0.486], ["C", 0.6667, 0.6667, 0.486], ["C", 0.8333, 0.0, 0.486], ["C", 0.6667, 0.1667, 0.486], ["C", 0.8333, 0.5, 0.486], ["C", 0.0, 0.8333, 0.486], ["C", 0.0, 0.3333, 0.486], ["Si", 0.1667, 0.6667, 0.4438], ["Si", 0.3333, 0.0, 0.4438], ["Si", 0.1667, 0.1667, 0.4438], ["Si", 0.3333, 0.5, 0.4438], ["Si", 0.5, 0.8333, 0.4438], ["Si", 0.5, 0.3333, 0.4438], ["Si", 0.6667, 0.6667, 0.4438], ["Si", 0.8333, 0.0, 0.4438], ["Si", 0.6667, 0.1667, 0.4438], ["Si", 0.8333, 0.5, 0.4438], ["Si", 0.0, 0.8333, 0.4438], ["Si", 0.0, 0.3333, 0.4438], ["C", 1.0, 0.5, 0.4299], ["C", 0.1667, 0.8333, 0.4299], ["C", 0.0, 0.0, 0.4299], ["C", 0.1667, 0.3333, 0.4299], ["C", 0.3333, 0.6667, 0.4299], ["C", 0.3333, 0.1667, 0.4299], ["C", 0.5, 0.5, 0.4299], ["C", 0.6667, 0.8333, 0.4299], ["C", 0.5, 1.0, 0.4299], ["C", 0.6667, 0.3333, 0.4299], ["C", 0.8333, 0.6667, 0.4299], ["C", 0.8333, 0.1667, 0.4299], ["Si", 1.0, 0.5, 0.3875], ["Si", 0.1667, 0.8333, 0.3875], ["Si", 0.0, 0.0, 0.3875], ["Si", 0.1667, 0.3333, 0.3875], ["Si", 0.3333, 0.6667, 0.3875], ["Si", 0.3333, 0.1667, 0.3875], ["Si", 0.5, 0.5, 0.3875], ["Si", 0.6667, 0.8333, 0.3875], ["Si", 0.5, 1.0, 0.3875], ["Si", 0.6667, 0.3333, 0.3875], ["Si", 0.8333, 0.6667, 0.3875], ["Si", 0.8333, 0.1667, 0.3875], ["C", 0.1667, 0.6667, 0.3734], ["C", 0.3333, 0.0, 0.3734], ["C", 0.1667, 0.1667, 0.3734], ["C", 0.3333, 0.5, 0.3734], ["C", 0.5, 0.8333, 0.3734], ["C", 0.5, 0.3333, 0.3734], ["C", 0.6667, 0.6667, 0.3734], ["C", 0.8333, 0.0, 0.3734], ["C", 0.6667, 0.1667, 0.3734], ["C", 0.8333, 0.5, 0.3734], ["C", 0.0, 0.8333, 0.3734], ["C", 0.0, 0.3333, 0.3734], ["H", 0.1667, 0.6667, 0.3495], ["H", 0.3333, 0.0, 0.3495], ["H", 0.1667, 0.1667, 0.3495], ["H", 0.3333, 0.5, 0.3495], ["H", 0.5, 0.8333, 0.3495], ["H", 0.5, 0.3333, 0.3495], ["H", 0.6667, 0.6667, 0.3495], ["H", 0.8333, 0.0, 0.3495], ["H", 0.6667, 0.1667, 0.3495], ["H", 0.8333, 0.5, 0.3495], ["H", 0.0, 0.8333, 0.3495], ["H", 0.0, 0.3333, 0.3495], ["Si", 0.0027, 0.5, 0.9994], ["Si", 0.1695, 0.8363, 0.0005], ["Si", 0.0013, 0.0023, 0.997], ["Si", 0.174, 0.3379, 0.9995], ["Si", 0.335, 0.6669, 0.0004], ["Si", 0.3343, 0.1645, 0.9986], ["Si", 0.5062, 0.4961, 0.9997], ["Si", 0.6645, 0.829, 0.9972], ["Si", 0.5067, 0.0045, 0.0021], ["Si", 0.6689, 0.3296, 0.0019], ["Si", 0.8388, 0.6701, 0.9976], ["Si", 0.8319, 0.1665, 0.0009], ["C", 0.1678, 0.6668, 0.0138], ["C", 0.3371, 0.001, 0.0143], ["C", 0.1681, 0.167, 0.0128], ["C", 0.34, 0.5024, 0.0138], ["C", 0.5018, 0.8339, 0.0136], ["C", 0.5016, 0.33, 0.0142], ["C", 0.6699, 0.6665, 0.0127], ["C", 0.8327, 0.998, 0.0121], ["C", 0.6699, 0.1671, 0.0166], ["C", 0.8356, 0.5008, 0.0129], ["C", 0.0023, 0.837, 0.0133], ["C", 0.0026, 0.3331, 0.0134], ["Si", 0.1666, 0.6665, 0.0562], ["Si", 0.3338, 0.0004, 0.0564], ["Si", 0.1665, 0.1663, 0.0555], ["Si", 0.3347, 0.5004, 0.0561], ["Si", 0.5006, 0.8332, 0.0561], ["Si", 0.4999, 0.3327, 0.0563], ["Si", 0.6675, 0.667, 0.0554], ["Si", 0.8332, 0.9991, 0.0553], ["Si", 0.6672, 0.1667, 0.0576], ["Si", 0.8339, 0.5007, 0.0558], ["Si", 0.0, 0.8344, 0.0556], ["Si", 0.0004, 0.3332, 0.056], ["C", 0.1667, 0.5, 0.0702], ["C", 0.3333, 0.8333, 0.0702], ["C", 0.1667, 1.0, 0.0702], ["C", 0.3333, 0.3333, 0.0702], ["C", 0.5, 0.6667, 0.0702], ["C", 0.5, 0.1667, 0.0702], ["C", 0.6667, 0.5, 0.0702], ["C", 0.8333, 0.8333, 0.0702], ["C", 0.6667, 1.0, 0.0702], ["C", 0.8333, 0.3333, 0.0702], ["C", 0.0, 0.6667, 0.0702], ["C", 0.0, 0.1667, 0.0702], ["Si", 0.1667, 0.5, 0.1126], ["Si", 0.3333, 0.8333, 0.1126], ["Si", 0.1667, 1.0, 0.1126], ["Si", 0.3333, 0.3333, 0.1126], ["Si", 0.5, 0.6667, 0.1126], ["Si", 0.5, 0.1667, 0.1126], ["Si", 0.6667, 0.5, 0.1126], ["Si", 0.8333, 0.8333, 0.1126], ["Si", 0.6667, 1.0, 0.1126], ["Si", 0.8333, 0.3333, 0.1126], ["Si", 0.0, 0.6667, 0.1126], ["Si", 0.0, 0.1667, 0.1126], ["C", 0.1667, 0.6667, 0.1267], ["C", 0.3333, 0.0, 0.1267], ["C", 0.1667, 0.1667, 0.1267], ["C", 0.3333, 0.5, 0.1267], ["C", 0.5, 0.8333, 0.1267], ["C", 0.5, 0.3333, 0.1267], ["C", 0.6667, 0.6667, 0.1267], ["C", 0.8333, 0.0, 0.1267], ["C", 0.6667, 0.1667, 0.1267], ["C", 0.8333, 0.5, 0.1267], ["C", 0.0, 0.8333, 0.1267], ["C", 0.0, 0.3333, 0.1267], ["Si", 0.1667, 0.6667, 0.1689], ["Si", 0.3333, 0.0, 0.1689], ["Si", 0.1667, 0.1667, 0.1689], ["Si", 0.3333, 0.5, 0.1689], ["Si", 0.5, 0.8333, 0.1689], ["Si", 0.5, 0.3333, 0.1689], ["Si", 0.6667, 0.6667, 0.1689], ["Si", 0.8333, 0.0, 0.1689], ["Si", 0.6667, 0.1667, 0.1689], ["Si", 0.8333, 0.5, 0.1689], ["Si", 0.0, 0.8333, 0.1689], ["Si", 0.0, 0.3333, 0.1689], ["C", 1.0, 0.5, 0.1828], ["C", 0.1667, 0.8333, 0.1828], ["C", 0.0, 0.0, 0.1828], ["C", 0.1667, 0.3333, 0.1828], ["C", 0.3333, 0.6667, 0.1828], ["C", 0.3333, 0.1667, 0.1828], ["C", 0.5, 0.5, 0.1828], ["C", 0.6667, 0.8333, 0.1828], ["C", 0.5, 1.0, 0.1828], ["C", 0.6667, 0.3333, 0.1828], ["C", 0.8333, 0.6667, 0.1828], ["C", 0.8333, 0.1667, 0.1828], ["Si", 1.0, 0.5, 0.2252], ["Si", 0.1667, 0.8333, 0.2252], ["Si", 0.0, 0.0, 0.2252], ["Si", 0.1667, 0.3333, 0.2252], ["Si", 0.3333, 0.6667, 0.2252], ["Si", 0.3333, 0.1667, 0.2252], ["Si", 0.5, 0.5, 0.2252], ["Si", 0.6667, 0.8333, 0.2252], ["Si", 0.5, 1.0, 0.2252], ["Si", 0.6667, 0.3333, 0.2252], ["Si", 0.8333, 0.6667, 0.2252], ["Si", 0.8333, 0.1667, 0.2252], ["C", 0.1667, 0.6667, 0.2393], ["C", 0.3333, 0.0, 0.2393], ["C", 0.1667, 0.1667, 0.2393], ["C", 0.3333, 0.5, 0.2393], ["C", 0.5, 0.8333, 0.2393], ["C", 0.5, 0.3333, 0.2393], ["C", 0.6667, 0.6667, 0.2393], ["C", 0.8333, 0.0, 0.2393], ["C", 0.6667, 0.1667, 0.2393], ["C", 0.8333, 0.5, 0.2393], ["C", 0.0, 0.8333, 0.2393], ["C", 0.0, 0.3333, 0.2393], ["H", 0.1667, 0.6667, 0.2632], ["H", 0.3333, 0.0, 0.2632], ["H", 0.1667, 0.1667, 0.2632], ["H", 0.3333, 0.5, 0.2632], ["H", 0.5, 0.8333, 0.2632], ["H", 0.5, 0.3333, 0.2632], ["H", 0.6667, 0.6667, 0.2632], ["H", 0.8333, 0.0, 0.2632], ["H", 0.6667, 0.1667, 0.2632], ["H", 0.8333, 0.5, 0.2632], ["H", 0.0, 0.8333, 0.2632], ["H", 0.0, 0.3333, 0.2632], ["O", 0.6514, 0.8716, 0.7146], ["O", 0.6681, 0.4759, 0.7584], ["B", 0.5458, 0.5419, 0.8134], ["O", 0.84, 0.1194, 0.9063], ["Y", 0.4267, 0.5729, 0.933], ["O", 0.4252, 0.4462, 0.799], ["O", 0.7666, 0.2544, 0.8754], ["B", 0.0998, 0.6508, 0.7494], ["O", 0.6424, 0.3243, 0.6493], ["O", 0.4946, 0.1794, 0.7905], ["Y", 0.0595, 0.21, 0.9296], ["O", 0.1856, 0.5169, 0.6861], ["O", 0.3184, 0.3477, 0.9103], ["O", 0.1436, 0.348, 0.6479], ["B", 0.1907, 0.4924, 0.763], ["O", 0.196, 0.1349, 0.6921], ["O", 0.4578, 0.93, 0.7136], ["Y", 0.0047, 0.7649, 0.6866], ["O", 0.4773, 0.7803, 0.9067], ["B", 0.0937, 0.0721, 0.718], ["B", 0.7925, 0.948, 0.8423], ["O", 0.6455, 0.4291, 0.8917], ["O", 0.9797, 0.9757, 0.8988], ["Y", 0.7253, 0.8776, 0.9148], ["B", 0.0498, 0.2702, 0.7419], ["O", 0.2404, 0.6004, 0.8556], ["B", 0.6815, 0.7936, 0.7996], ["O", 0.6587, 0.1737, 0.9222], ["O", 0.0134, 0.1547, 0.7232], ["B", 0.8003, 0.5892, 0.8237], ["O", 0.1152, 0.6527, 0.9207], ["O", 0.8554, 0.6816, 0.9617], ["O", 0.8791, 0.6432, 0.8942], ["O", 0.6422, 0.5001, 0.8251], ["B", 0.3135, 0.6343, 0.6778], ["O", 0.0051, 0.496, 0.9629], ["O", 0.3353, 0.6697, 0.9634], ["B", 0.6604, 0.521, 0.7308], ["O", 0.1582, 0.8303, 0.6504], ["O", 0.2043, 0.6097, 0.748], ["Y", 0.6392, 0.686, 0.6826], ["O", 0.2998, 0.1623, 0.6467], ["O", 0.6461, 0.8146, 0.9608], ["O", 0.8571, 0.7154, 0.8101], ["B", 0.3633, 0.0181, 0.881], ["O", 0.9817, 0.9835, 0.7739], ["B", 0.0548, 0.5182, 0.9344], ["O", 0.1874, 0.3563, 0.9634], ["O", 0.338, 0.6765, 0.6486], ["Y", 0.4165, 0.3014, 0.7613], ["O", 0.0361, 0.023, 0.6494], ["Y", 0.9188, 0.3993, 0.7956], ["Y", 0.7999, 0.0078, 0.7514], ["B", 0.0147, 0.0594, 0.8741], ["O", 0.1569, 0.4685, 0.7925], ["O", 0.628, 0.0606, 0.7687], ["O", 0.3728, 0.3491, 0.8569], ["Y", 0.5688, 0.2828, 0.8525], ["O", 0.1374, 0.2015, 0.8749], ["O", 0.5349, 0.0294, 0.9647], ["B", 0.5343, 0.0789, 0.7095], ["O", 0.6651, 0.8338, 0.6489], ["O", 0.9981, 0.0093, 0.9599], ["O", 0.1801, 0.8469, 0.9642], ["B", 0.7621, 0.1845, 0.9023], ["O", 0.8258, 0.6792, 0.6519], ["O", 0.5267, 0.4591, 0.7158], ["O", 0.6598, 0.6483, 0.9073], ["O", 0.9727, 0.3286, 0.842], ["B", 0.2907, 0.2965, 0.8816], ["O", 0.9404, 0.0325, 0.8478], ["B", 0.5145, 0.8412, 0.7093], ["O", 0.3388, 0.1606, 0.9625], ["Y", 0.8992, 0.7466, 0.7616], ["O", 0.4393, 0.0005, 0.8578], ["O", 0.1945, 0.1089, 0.7445], ["O", 0.9364, 0.2616, 0.7582], ["Y", 0.4463, 0.792, 0.8586], ["O", 0.5116, 0.4787, 0.963], ["B", 0.826, 0.259, 0.8469], ["O", 0.5333, 0.0236, 0.6487], ["B", 0.6729, 0.1664, 0.9547], ["O", 0.4974, 0.4945, 0.6511], ["B", 0.1681, 0.1033, 0.6629], ["O", 0.4879, 0.1698, 0.7186], ["O", 0.5754, 0.6839, 0.8178], ["B", 0.6666, 0.1065, 0.6631], ["O", 0.0154, 0.4842, 0.6489], ["Y", 0.0156, 0.8101, 0.9293], ["O", 0.8705, 0.5192, 0.8342], ["O", 0.7306, 0.225, 0.8243], ["B", 0.1082, 0.4436, 0.661], ["B", 0.7309, 0.5762, 0.8975], ["O", 0.1916, 0.3819, 0.7458], ["O", 0.0359, 0.4088, 0.9152], ["B", 0.1215, 0.0882, 0.7722], ["Y", 0.4777, 0.2972, 0.6799], ["O", 0.2026, 0.1873, 0.7934], ["O", 0.4265, 0.7003, 0.6977], ["O", 0.4074, 0.1595, 0.889], ["O", 0.7981, 0.1586, 0.6487], ["Y", 0.2039, 0.3442, 0.826], ["O", 0.6925, 0.8925, 0.864], ["O", 0.7768, 0.6362, 0.7163], ["O", 0.6989, 0.7797, 0.7702], ["O", 0.752, 0.9315, 0.8123], ["Y", 0.3493, 0.8495, 0.9358], ["Y", 0.0319, 0.5436, 0.8742], ["O", 0.8031, 0.1677, 0.9642], ["O", 0.6636, 0.2954, 0.9652], ["O", 0.9961, 0.5998, 0.7716], ["O", 0.6635, 0.135, 0.6928], ["Y", 0.5008, 0.2958, 0.9313], ["B", 0.5625, 0.1179, 0.7806], ["O", 0.088, 0.7355, 0.7287], ["O", 0.9884, 0.9243, 0.7143], ["O", 0.2581, 0.9051, 0.8969]]}, "structure_after_r2scan": {"lattice_angstrom": [[9.228, 5.328, 0.0], [-9.228, 5.328, 0.0], [0.0, 0.0, 44.728]], "sites_fractional": [["Si", 0.9981, 0.4972, 0.6122], ["Si", 0.1642, 0.832, 0.6143], ["Si", 0.0022, 0.0022, 0.6125], ["Si", 0.1603, 0.3356, 0.6112], ["Si", 0.3333, 0.6698, 0.6122], ["Si", 0.3279, 0.1662, 0.6096], ["Si", 0.4974, 0.4994, 0.6141], ["Si", 0.6651, 0.8335, 0.6133], ["Si", 0.5039, 0.0042, 0.6124], ["Si", 0.6625, 0.3327, 0.6135], ["Si", 0.8301, 0.6694, 0.615], ["Si", 0.8258, 0.165, 0.6122], ["C", 0.1647, 0.6664, 0.5991], ["C", 0.3324, 0.9994, 0.5995], ["C", 0.1633, 0.1697, 0.5977], ["C", 0.3316, 0.501, 0.5993], ["C", 0.4993, 0.8354, 0.5987], ["C", 0.4966, 0.3335, 0.5988], ["C", 0.6639, 0.6655, 0.5993], ["C", 0.8339, 0.001, 0.5997], ["C", 0.6648, 0.1694, 0.5974], ["C", 0.832, 0.5018, 0.6007], ["C", 0.9984, 0.8338, 0.5995], ["C", 0.9934, 0.3306, 0.5977], ["Si", 0.1662, 0.6668, 0.5567], ["Si", 0.3334, 0.9993, 0.5567], ["Si", 0.1655, 0.1673, 0.5558], ["Si", 0.3336, 0.5004, 0.5567], ["Si", 0.5, 0.8337, 0.5565], ["Si", 0.4998, 0.3337, 0.5565], ["Si", 0.6662, 0.6662, 0.557], ["Si", 0.8337, 1.0, 0.5568], ["Si", 0.6664, 0.1674, 0.556], ["Si", 0.8332, 0.5005, 0.5573], ["Si", 0.9991, 0.8329, 0.557], ["Si", 0.9983, 0.3324, 0.556], ["C", 0.1667, 0.5, 0.5424], ["C", 0.3333, 0.8333, 0.5424], ["C", 0.1667, 1.0, 0.5424], ["C", 0.3333, 0.3333, 0.5424], ["C", 0.5, 0.6667, 0.5424], ["C", 0.5, 0.1667, 0.5424], ["C", 0.6667, 0.5, 0.5424], ["C", 0.8333, 0.8333, 0.5424], ["C", 0.6667, 1.0, 0.5424], ["C", 0.8333, 0.3333, 0.5424], ["C", 0.0, 0.6667, 0.5424], ["C", 0.0, 0.1667, 0.5424], ["Si", 0.1667, 0.5, 0.5001], ["Si", 0.3333, 0.8333, 0.5001], ["Si", 0.1667, 1.0, 0.5001], ["Si", 0.3333, 0.3333, 0.5001], ["Si", 0.5, 0.6667, 0.5001], ["Si", 0.5, 0.1667, 0.5001], ["Si", 0.6667, 0.5, 0.5001], ["Si", 0.8333, 0.8333, 0.5001], ["Si", 0.6667, 1.0, 0.5001], ["Si", 0.8333, 0.3333, 0.5001], ["Si", 0.0, 0.6667, 0.5001], ["Si", 0.0, 0.1667, 0.5001], ["C", 0.1667, 0.6667, 0.486], ["C", 0.3333, 0.0, 0.486], ["C", 0.1667, 0.1667, 0.486], ["C", 0.3333, 0.5, 0.486], ["C", 0.5, 0.8333, 0.486], ["C", 0.5, 0.3333, 0.486], ["C", 0.6667, 0.6667, 0.486], ["C", 0.8333, 0.0, 0.486], ["C", 0.6667, 0.1667, 0.486], ["C", 0.8333, 0.5, 0.486], ["C", 0.0, 0.8333, 0.486], ["C", 0.0, 0.3333, 0.486], ["Si", 0.1667, 0.6667, 0.4438], ["Si", 0.3333, 0.0, 0.4438], ["Si", 0.1667, 0.1667, 0.4438], ["Si", 0.3333, 0.5, 0.4438], ["Si", 0.5, 0.8333, 0.4438], ["Si", 0.5, 0.3333, 0.4438], ["Si", 0.6667, 0.6667, 0.4438], ["Si", 0.8333, 0.0, 0.4438], ["Si", 0.6667, 0.1667, 0.4438], ["Si", 0.8333, 0.5, 0.4438], ["Si", 0.0, 0.8333, 0.4438], ["Si", 0.0, 0.3333, 0.4438], ["C", 1.0, 0.5, 0.4299], ["C", 0.1667, 0.8333, 0.4299], ["C", 0.0, 0.0, 0.4299], ["C", 0.1667, 0.3333, 0.4299], ["C", 0.3333, 0.6667, 0.4299], ["C", 0.3333, 0.1667, 0.4299], ["C", 0.5, 0.5, 0.4299], ["C", 0.6667, 0.8333, 0.4299], ["C", 0.5, 1.0, 0.4299], ["C", 0.6667, 0.3333, 0.4299], ["C", 0.8333, 0.6667, 0.4299], ["C", 0.8333, 0.1667, 0.4299], ["Si", 1.0, 0.5, 0.3875], ["Si", 0.1667, 0.8333, 0.3875], ["Si", 0.0, 0.0, 0.3875], ["Si", 0.1667, 0.3333, 0.3875], ["Si", 0.3333, 0.6667, 0.3875], ["Si", 0.3333, 0.1667, 0.3875], ["Si", 0.5, 0.5, 0.3875], ["Si", 0.6667, 0.8333, 0.3875], ["Si", 0.5, 1.0, 0.3875], ["Si", 0.6667, 0.3333, 0.3875], ["Si", 0.8333, 0.6667, 0.3875], ["Si", 0.8333, 0.1667, 0.3875], ["C", 0.1667, 0.6667, 0.3734], ["C", 0.3333, 0.0, 0.3734], ["C", 0.1667, 0.1667, 0.3734], ["C", 0.3333, 0.5, 0.3734], ["C", 0.5, 0.8333, 0.3734], ["C", 0.5, 0.3333, 0.3734], ["C", 0.6667, 0.6667, 0.3734], ["C", 0.8333, 0.0, 0.3734], ["C", 0.6667, 0.1667, 0.3734], ["C", 0.8333, 0.5, 0.3734], ["C", 0.0, 0.8333, 0.3734], ["C", 0.0, 0.3333, 0.3734], ["H", 0.1667, 0.6667, 0.3495], ["H", 0.3333, 0.0, 0.3495], ["H", 0.1667, 0.1667, 0.3495], ["H", 0.3333, 0.5, 0.3495], ["H", 0.5, 0.8333, 0.3495], ["H", 0.5, 0.3333, 0.3495], ["H", 0.6667, 0.6667, 0.3495], ["H", 0.8333, 0.0, 0.3495], ["H", 0.6667, 0.1667, 0.3495], ["H", 0.8333, 0.5, 0.3495], ["H", 0.0, 0.8333, 0.3495], ["H", 0.0, 0.3333, 0.3495], ["Si", 0.0012, 0.498, 0.9994], ["Si", 0.1674, 0.8343, 0.9999], ["Si", 0.9992, 0.9993, 0.9982], ["Si", 0.1726, 0.3359, 0.9997], ["Si", 0.3334, 0.6662, 0.0013], ["Si", 0.3331, 0.1635, 0.9988], ["Si", 0.5052, 0.4957, 0.9994], ["Si", 0.6645, 0.8289, 0.9982], ["Si", 0.5058, 0.003, 0.0019], ["Si", 0.6681, 0.3281, 0.0019], ["Si", 0.8352, 0.6658, 0.9994], ["Si", 0.8312, 0.1645, 0.0014], ["C", 0.1656, 0.6655, 0.0138], ["C", 0.3355, 0.999, 0.0138], ["C", 0.1672, 0.1658, 0.013], ["C", 0.3386, 0.501, 0.0139], ["C", 0.501, 0.8333, 0.0139], ["C", 0.5012, 0.3297, 0.0139], ["C", 0.668, 0.6649, 0.0133], ["C", 0.8321, 0.9971, 0.013], ["C", 0.6688, 0.1656, 0.0166], ["C", 0.8346, 0.4979, 0.0134], ["C", 0.0012, 0.8343, 0.0134], ["C", 0.0021, 0.332, 0.0133], ["Si", 0.1661, 0.6664, 0.0562], ["Si", 0.3335, 0.9999, 0.0561], ["Si", 0.1665, 0.1661, 0.0556], ["Si", 0.3347, 0.5001, 0.0562], ["Si", 0.5003, 0.8333, 0.0563], ["Si", 0.4999, 0.3326, 0.0562], ["Si", 0.6668, 0.6664, 0.0557], ["Si", 0.833, 0.999, 0.0557], ["Si", 0.6667, 0.1663, 0.0576], ["Si", 0.8336, 0.4997, 0.056], ["Si", 0.0001, 0.8339, 0.0558], ["Si", 0.0003, 0.3329, 0.056], ["C", 0.1667, 0.5, 0.0702], ["C", 0.3333, 0.8333, 0.0702], ["C", 0.1667, 1.0, 0.0702], ["C", 0.3333, 0.3333, 0.0702], ["C", 0.5, 0.6667, 0.0702], ["C", 0.5, 0.1667, 0.0702], ["C", 0.6667, 0.5, 0.0702], ["C", 0.8333, 0.8333, 0.0702], ["C", 0.6667, 1.0, 0.0702], ["C", 0.8333, 0.3333, 0.0702], ["C", 0.0, 0.6667, 0.0702], ["C", 0.0, 0.1667, 0.0702], ["Si", 0.1667, 0.5, 0.1126], ["Si", 0.3333, 0.8333, 0.1126], ["Si", 0.1667, 1.0, 0.1126], ["Si", 0.3333, 0.3333, 0.1126], ["Si", 0.5, 0.6667, 0.1126], ["Si", 0.5, 0.1667, 0.1126], ["Si", 0.6667, 0.5, 0.1126], ["Si", 0.8333, 0.8333, 0.1126], ["Si", 0.6667, 1.0, 0.1126], ["Si", 0.8333, 0.3333, 0.1126], ["Si", 0.0, 0.6667, 0.1126], ["Si", 0.0, 0.1667, 0.1126], ["C", 0.1667, 0.6667, 0.1267], ["C", 0.3333, 0.0, 0.1267], ["C", 0.1667, 0.1667, 0.1267], ["C", 0.3333, 0.5, 0.1267], ["C", 0.5, 0.8333, 0.1267], ["C", 0.5, 0.3333, 0.1267], ["C", 0.6667, 0.6667, 0.1267], ["C", 0.8333, 0.0, 0.1267], ["C", 0.6667, 0.1667, 0.1267], ["C", 0.8333, 0.5, 0.1267], ["C", 0.0, 0.8333, 0.1267], ["C", 0.0, 0.3333, 0.1267], ["Si", 0.1667, 0.6667, 0.1689], ["Si", 0.3333, 0.0, 0.1689], ["Si", 0.1667, 0.1667, 0.1689], ["Si", 0.3333, 0.5, 0.1689], ["Si", 0.5, 0.8333, 0.1689], ["Si", 0.5, 0.3333, 0.1689], ["Si", 0.6667, 0.6667, 0.1689], ["Si", 0.8333, 0.0, 0.1689], ["Si", 0.6667, 0.1667, 0.1689], ["Si", 0.8333, 0.5, 0.1689], ["Si", 0.0, 0.8333, 0.1689], ["Si", 0.0, 0.3333, 0.1689], ["C", 1.0, 0.5, 0.1828], ["C", 0.1667, 0.8333, 0.1828], ["C", 0.0, 0.0, 0.1828], ["C", 0.1667, 0.3333, 0.1828], ["C", 0.3333, 0.6667, 0.1828], ["C", 0.3333, 0.1667, 0.1828], ["C", 0.5, 0.5, 0.1828], ["C", 0.6667, 0.8333, 0.1828], ["C", 0.5, 1.0, 0.1828], ["C", 0.6667, 0.3333, 0.1828], ["C", 0.8333, 0.6667, 0.1828], ["C", 0.8333, 0.1667, 0.1828], ["Si", 1.0, 0.5, 0.2252], ["Si", 0.1667, 0.8333, 0.2252], ["Si", 0.0, 0.0, 0.2252], ["Si", 0.1667, 0.3333, 0.2252], ["Si", 0.3333, 0.6667, 0.2252], ["Si", 0.3333, 0.1667, 0.2252], ["Si", 0.5, 0.5, 0.2252], ["Si", 0.6667, 0.8333, 0.2252], ["Si", 0.5, 1.0, 0.2252], ["Si", 0.6667, 0.3333, 0.2252], ["Si", 0.8333, 0.6667, 0.2252], ["Si", 0.8333, 0.1667, 0.2252], ["C", 0.1667, 0.6667, 0.2393], ["C", 0.3333, 0.0, 0.2393], ["C", 0.1667, 0.1667, 0.2393], ["C", 0.3333, 0.5, 0.2393], ["C", 0.5, 0.8333, 0.2393], ["C", 0.5, 0.3333, 0.2393], ["C", 0.6667, 0.6667, 0.2393], ["C", 0.8333, 0.0, 0.2393], ["C", 0.6667, 0.1667, 0.2393], ["C", 0.8333, 0.5, 0.2393], ["C", 0.0, 0.8333, 0.2393], ["C", 0.0, 0.3333, 0.2393], ["H", 0.1667, 0.6667, 0.2632], ["H", 0.3333, 0.0, 0.2632], ["H", 0.1667, 0.1667, 0.2632], ["H", 0.3333, 0.5, 0.2632], ["H", 0.5, 0.8333, 0.2632], ["H", 0.5, 0.3333, 0.2632], ["H", 0.6667, 0.6667, 0.2632], ["H", 0.8333, 0.0, 0.2632], ["H", 0.6667, 0.1667, 0.2632], ["H", 0.8333, 0.5, 0.2632], ["H", 0.0, 0.8333, 0.2632], ["H", 0.0, 0.3333, 0.2632], ["O", 0.6523, 0.8681, 0.7142], ["O", 0.6697, 0.4848, 0.7586], ["B", 0.5752, 0.54, 0.8138], ["O", 0.8419, 0.108, 0.9065], ["Y", 0.3811, 0.5366, 0.9348], ["O", 0.448, 0.4382, 0.8024], ["O", 0.7825, 0.2563, 0.8757], ["B", 0.0987, 0.6485, 0.7467], ["O", 0.6461, 0.3234, 0.6495], ["O", 0.4997, 0.1779, 0.7892], ["Y", 0.0564, 0.1891, 0.9307], ["O", 0.185, 0.5153, 0.6861], ["O", 0.3096, 0.3215, 0.9103], ["O", 0.1431, 0.3456, 0.6482], ["B", 0.2016, 0.5, 0.7618], ["O", 0.1994, 0.1218, 0.6925], ["O", 0.4621, 0.9306, 0.7151], ["Y", 0.0066, 0.7755, 0.6855], ["O", 0.4691, 0.7515, 0.9091], ["B", 0.0998, 0.0739, 0.7185], ["B", 0.7804, 0.935, 0.844], ["O", 0.6361, 0.4213, 0.8914], ["O", 0.9788, 0.9563, 0.9006], ["Y", 0.7167, 0.861, 0.9162], ["B", 0.0662, 0.2804, 0.7403], ["O", 0.2575, 0.5677, 0.8557], ["B", 0.6905, 0.7977, 0.7996], ["O", 0.6672, 0.1727, 0.922], ["O", 0.0292, 0.1657, 0.7213], ["B", 0.8327, 0.5986, 0.8232], ["O", 0.1228, 0.6469, 0.9206], ["O", 0.8422, 0.6651, 0.9634], ["O", 0.8891, 0.6026, 0.8937], ["O", 0.6745, 0.5015, 0.8257], ["B", 0.3125, 0.6332, 0.6778], ["O", 0.0025, 0.4938, 0.9627], ["O", 0.3301, 0.6673, 0.9644], ["B", 0.6623, 0.5267, 0.7306], ["O", 0.1601, 0.8314, 0.6504], ["O", 0.2069, 0.6124, 0.7462], ["Y", 0.6378, 0.6836, 0.6815], ["O", 0.3019, 0.1631, 0.6469], ["O", 0.6492, 0.8185, 0.9621], ["O", 0.8798, 0.7225, 0.8091], ["B", 0.3876, 0.0075, 0.8776], ["O", 0.9863, 0.9942, 0.775], ["B", 0.0604, 0.5133, 0.9349], ["O", 0.1876, 0.3523, 0.9632], ["O", 0.3379, 0.6757, 0.6488], ["Y", 0.4227, 0.3043, 0.7612], ["O", 0.0375, 0.0196, 0.6499], ["Y", 0.9303, 0.4002, 0.7942], ["Y", 0.8124, 0.0141, 0.748], ["B", 0.0069, 0.0367, 0.8754], ["O", 0.1724, 0.4793, 0.7915], ["O", 0.6517, 0.078, 0.7682], ["O", 0.3675, 0.3145, 0.8577], ["Y", 0.5651, 0.272, 0.8517], ["O", 0.1291, 0.1789, 0.8756], ["O", 0.5343, 0.0276, 0.9642], ["B", 0.5373, 0.0787, 0.7099], ["O", 0.6654, 0.8347, 0.649], ["O", 0.9937, 0.0014, 0.9612], ["O", 0.1742, 0.8411, 0.9631], ["B", 0.7699, 0.1795, 0.9021], ["O", 0.8266, 0.6796, 0.6519], ["O", 0.5292, 0.4592, 0.7154], ["O", 0.7126, 0.6642, 0.9073], ["O", 0.9816, 0.3214, 0.8411], ["B", 0.2803, 0.2692, 0.8817], ["O", 0.9268, 0.0051, 0.8501], ["B", 0.5158, 0.84, 0.7093], ["O", 0.3365, 0.16, 0.9626], ["Y", 0.9071, 0.7543, 0.7604], ["O", 0.468, 0.0213, 0.8527], ["O", 0.1987, 0.1123, 0.7452], ["O", 0.9525, 0.2714, 0.7563], ["Y", 0.4374, 0.7854, 0.8618], ["O", 0.5049, 0.4784, 0.9624], ["B", 0.8361, 0.2621, 0.8464], ["O", 0.5339, 0.0243, 0.649], ["B", 0.6757, 0.1641, 0.9545], ["O", 0.4977, 0.493, 0.6511], ["B", 0.1708, 0.0995, 0.6628], ["O", 0.4918, 0.1707, 0.7187], ["O", 0.5995, 0.6789, 0.8174], ["B", 0.668, 0.1068, 0.663], ["O", 0.0149, 0.4827, 0.649], ["Y", 0.988, 0.7756, 0.9302], ["O", 0.9144, 0.5396, 0.8332], ["O", 0.7417, 0.2432, 0.8244], ["B", 0.1072, 0.4415, 0.6609], ["B", 0.745, 0.562, 0.8965], ["O", 0.2082, 0.3902, 0.7452], ["O", 0.0543, 0.4052, 0.9168], ["B", 0.1266, 0.0968, 0.7731], ["Y", 0.4823, 0.2976, 0.6794], ["O", 0.2099, 0.1981, 0.7936], ["O", 0.4247, 0.7001, 0.698], ["O", 0.412, 0.1295, 0.8926], ["O", 0.7994, 0.1582, 0.6488], ["Y", 0.2267, 0.3664, 0.827], ["O", 0.6783, 0.8828, 0.8656], ["O", 0.7779, 0.6426, 0.7162], ["O", 0.7109, 0.7914, 0.7701], ["O", 0.7448, 0.9298, 0.814], ["Y", 0.3487, 0.8441, 0.9359], ["Y", 0.0445, 0.5318, 0.8737], ["O", 0.8041, 0.1644, 0.9647], ["O", 0.6646, 0.2926, 0.9652], ["O", 0.9929, 0.5933, 0.7684], ["O", 0.6655, 0.1325, 0.693], ["Y", 0.5019, 0.2867, 0.9312], ["B", 0.5755, 0.1249, 0.7793], ["O", 0.0896, 0.7375, 0.7267], ["O", 0.9855, 0.9273, 0.7169], ["O", 0.297, 0.8684, 0.888]]}, "definitions": "The barrier for holes is the channel's valence edge less the insulator's, and that for electrons is the insulator's conduction edge less the channel's. By our own rule, the glass's valence edge passes over one filled level for every 20 anions, which in oxides usually puts it 0.2 to 0.7 eV under the highest, and with nitrogen can put it further. Its conduction edge passes over up to as many empty levels that are spread over fewer than ten atoms.", "run_times": ["r²SCAN and HSE06 on the channel's crystal (8 atoms): 8 s on 16 vCPUs (Intel Xeon).", "melt, quench and vibrations of the glass with PET-MAD, 6 runs (120 atoms): 2,183 to 2,695 s each on 4 vCPUs (AMD EPYC).", "r²SCAN relaxation of the glass in the DFT code, 6 runs (120 atoms): 312 to 987 s each on 16 vCPUs (Intel Xeon).", "levels of the glass in the DFT code, once with HSE06 and twice with dielectric-dependent PBE0, 6 runs (120 atoms): 339 to 738 s each on 16 vCPUs (Intel Xeon).", "melt and quench of the insulator on the channel with PET-MAD, 10 runs (285 atoms): 824 to 1,957 s each on 16 vCPUs (AMD EPYC, Intel Xeon).", "r²SCAN relaxation of the stack in the DFT code, 10 runs (381 atoms): 216 to 492 s each on 16 vCPUs (Intel Xeon)."]}